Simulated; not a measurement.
{"formula": "Ca2ZnGe2O7", "space_group": "P-42_1m", "property": "band gap", "method": {"name": "HSE06, without phonons or spin–orbit coupling, but for the values that name the coupling", "program": "dft"}, "values": {"band_gap_eV": 4.91, "gap_type": "direct", "valence_top_at": "Γ", "conduction_bottom_at": "Γ", "least_direct_gap_eV": 4.91, "band_gap_with_spin_orbit_eV": 4.91}, "structure": {"cell": {"a": 7.958, "c": 5.156}, "sites": [["Ca", "4e", 0.1661, 0.6661, 0.4918], ["Zn", "2a", 0, 0, 0], ["Ge", "4e", 0.355, 0.855, 0.0568], ["O", "2c", 0, 0.5, 0.7983], ["O", "4e", 0.3604, 0.8604, 0.7234], ["O", "8f", 0.0863, 0.1732, 0.7747]], "relaxed_in": "r²SCAN", "starting_structure": "a measured one from the Crystallography Open Database"}, "ground_state": {"method": "r²SCAN", "program": "dft", "energy_above_hull_meV_per_atom": 29, "band_gap_eV": 3.68, "magnetic_order": "none"}, "notes_on_the_results": {"notes": ["Spin–orbit coupling doesn't change the gap in r²SCAN on this structure, and so is taken not to change HSE06's."], "on_the_method": {"known_error": "In our tests on crystals other than halides to which it gave 4 to 6 eV, HSE06 missed 14 measured band gaps by 0.4 eV on average, nearly always too narrow, and 28 edges of absorption by as much, either way."}}, "run_times": {"this_property": ["HSE06 single point (24 atoms, 16 k-points): 63 s on 16 vCPUs (Intel Xeon).", "r²SCAN+SOC single point with band energies (24 atoms, 24 k-points, with a search for the band edges): 7.2 min on 16 vCPUs (AMD EPYC).", "Together these used 2.2 vCPU-hours.", "Of these, the runs added for a study of the band edges with spin–orbit coupling used 1.9 vCPU-hours."]}}